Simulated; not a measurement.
{"formula": "LaFeCo3B", "space_group": "P6/mmm", "property": "plasma frequency and Fermi velocity", "method": {"name": "r²SCAN", "program": "The DFT code and BoltzTraP2 26.3.1", "known_error": "In our tests on 28 metals, its plasma frequencies missed the measured ones by 13% in the median and were mostly too high, most of all in the magnets Fe and FeSn, at 1.7 and 2.6 times the measured."}, "notes": ["BoltzTraP2 interpolated the bands from 296 irreducible k-points. The sums over the Fermi surface are at 300 K, without spin–orbit coupling. The plasma frequency is Drude's, unscreened. All electrons are taken to have one mean free path λ, which isn't calculated. Correlations that make electrons heavier are left out.", "These are the figures of the magnetic order that is given, and can change much with that order.", "The remaining notes are on the crystal's structure and ground state.", "r²SCAN puts the magnetic metals Cr, Fe and Co too low in energy beside many of their compounds, so one that has been made can seem unstable, most of all where that element is among its competing phases.", "r²SCAN can give a metal moments that are too large, or that the real one lacks, and can choose the wrong order."], "caution": "The crystal's structure or ground state is in some doubt; see the notes after the results.", "structure": {"cell": {"a": 5.177, "c": 6.761}, "sites": [["La", "1a", 0, 0, 0], ["La", "1b", 0, 0, 0.5], ["Fe", "2c", "1/3", "2/3", 0], ["Co", "6i", 0.5, 0, 0.2904], ["B", "2d", "1/3", "2/3", 0.5]], "relaxed_in": "r²SCAN", "starting_structure": "a guess, made by putting other elements into another crystal's structure, and relaxing or resizing it with learned potentials"}, "values": {"plasma_frequency_eV": 3.16, "rms_fermi_velocity_1e5_m_per_s": 2.63, "resistivity_times_mean_free_path_1e-16_ohm_m2": 16.4, "lowest_plasma_frequency_eV": 2.4, "highest_plasma_frequency_eV": 4.28, "resistivity_times_mean_free_path_along_best_axis_1e-16_ohm_m2": 10.9, "resistivity_times_mean_free_path_along_worst_axis_1e-16_ohm_m2": 21.9, "spin_polarisation_of_current_percent": 43}, "ground_state": {"method": "r²SCAN", "program": "dft", "energy_above_hull_meV_per_atom": 138, "magnetic_order": "ferromagnetic", "kind_of_order_is_decided_in_this_method": false}, "notes_on_the_results": {"notes": ["The plasma frequency is 2.40 eV in the ab plane and 4.28 along c, with a root mean square of 3.16.", "The resistivity times λ is 21.9 × 10⁻¹⁶ Ω m² in the ab plane and 10.9 along c, with a harmonic mean of 16.4.", "The mean plasma frequency is 2.66 eV for the majority spin and 1.69 eV for the minority spin, which add in squares. In these sums the two spins have 0.16 and 0.56 states per eV and atom, with root-mean-square velocities of 4.74 and 1.59 × 10⁵ m/s. With one relaxation time, the current's spin polarisation is 43%, in favour of the majority spin.", "The remaining notes are on the crystal's structure and ground state.", "The magnetic order is undecided, since the lowest states are too close to rank with confidence."]}, "run_times": {"this_property": ["r²SCAN single point with band energies, 5 runs (12 atoms, 800 k-points, spin-polarised): from 17 s (bands at 126 k-points) to 46 s (bands at 320 k-points) on 16 vCPUs (AMD EPYC), summing to 2.4 min.", "BoltzTraP2, band interpolation and Boltzmann transport, 3 runs (12 atoms, 16 bands): from 7 s (48 irreducible k-points) to 7 s (296 irreducible k-points) on 4 vCPUs, summing to 21 s.", "Together these used 39 vCPU-minutes."]}}